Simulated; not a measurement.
{"defect": "Si in place of C (an antisite)", "place": "0.5 Å into the 4H-SiC from interface 2, the C face, (000-1), of 4H-SiC under SiO₂", "stack": "SiO₂ on the polar faces of 4H-SiC (model 3)", "series": ["Si on the C site of 4H-SiC in a stack of SiO₂ on the polar faces of 4H-SiC (model 3), by its depth at interface 2, the C face, (000-1), of 4H-SiC under SiO₂"], "model": "The clean cell has 280 atoms and is 11.1 × 11.1 Å in the plane. It repeats 15 Å of 4H-SiC and 12 Å of amorphous SiO₂, with no vacuum. In the plane the 4H-SiC has r²SCAN's lattice constant (a = 3.078 Å). The film is one small, fully bonded network of about 2.2 g/cm³, which stands in for the glass. Interface 1 has 11 Si–O bonds to the film, with one C adatom on a hollow between three Si (the H3 site). Interface 2 has six C–Si and three C–O bonds to the film. The cell is one of 48 networks that were annealed by switching bonds under a model of springs, with eight H atoms on chosen sorts of site. The learned potential PET-MAD relaxed the lowest, and r²SCAN chose among eight for a low energy, a clean gap, a small field in the channel and a usual density. The cell was aged until 47 anneals and pushes with PET-MAD proposed nothing that r²SCAN put 0.01 eV lower. r²SCAN then relaxed its atoms and its period. A real interface has many local structures, and this is only one.", "method": "Plane-wave PAW DFT in our DFT code, with waves that fade out about a cutoff of 510 eV and end at 561, the one k-point (¼, ¼, ¼) and 0.01 eV of Gaussian smearing. The meta-GGA r²SCAN and the screened hybrid HSE06 each relaxed all the atoms, at a fixed lattice. The learned potential PET-MAD, which knows no charge, relaxed 54 starts near this site and proposed 13 forms. Rough neutral single points, and then the relaxed states' orbitals, suggested which charges could be stable with the Fermi level between about -1.6 and 4.7 eV on HSE06's scale below. No charge past ±4 was tried, nor past ±2 in a cell that differs from the clean one only by an O atom or an added H. r²SCAN relaxed the likeliest forms, and some that were built by rule, with the charge +4, +3, +2, +1 or 0. In each charge that it held, it also relaxed any new form among the lowest two that another learned potential found from those forms and 32 or more distortions. That search had two rounds, whose starts and forms are counted together, repeats included. The second had more and other distortions, and handed up to twice as many forms to r²SCAN. In the end, in the model of the images, one Gaussian and its dipole were replaced, unless that gave a lower energy, by three Gaussian charges of either sign, at the defect's centre and 4 Å above and below it, which add up to its own and are fitted to the far atoms' potential. The forms were then ranked again. HSE06 relaxed the lowest of them and further starts, with the charge +2, +1 or 0. Each charge's lowest state was then solved again, in every functional, with a free spin and a search for lower electronic states. A charge counts only if it stays at the defect. Its periodic images are removed by this study's own solution of Komsa and Pasquarello's model, with a Gaussian charge and a fitted dipole between layers of calculated permittivity, lined up at the far atoms. As a check, HSE06 relaxed each state again in a cell of twice the area, without that search. A layer's band edges are calculated apart, in the same functional on a k-mesh, and lined up by the potential at its inner atoms. They are the bulk material's, and lack a thin layer's confinement, though a monolayer's are those of the lone sheet. A crystal's have r²SCAN's shift from spin–orbit coupling, which nothing else has, and a glass's lie in the tails of its bands. No energy has vibrations or temperature.", "known_errors": "Against 10 measured levels of dangling bonds at Si and SiC under SiO₂, HSE06 was 0.58 eV off on average (28% of the gap). That failed our check, as it did no better between like cases than predicting no change. On Si its +1/0 levels were on average 0.31 eV too low (28%), and its 0/−1 levels 0.13 eV too high (12%). On SiC those of a C adatom over a second-layer C, which may not be the measured centre, were 2.01 eV too high (62%). On the hollow site, which was tried afterwards, its +1/0 level was 0.43 eV too low (13%), and its 0/−1 level 0.92 eV too high (28%). Against 46 measured levels of main-group defects in bulk crystals, placed in the middle of such stacks' channels, HSE06 gave a value for 43, and was 0.13 eV off on average (7% of the gap). That missed our marks, but beat predicting no change between like cases. Against 24 measured levels of transition metals placed likewise, HSE06 was 0.18 eV off on average (13% of the gap). That passed our check. Against 9 measured levels in insulators, which are less surely assigned, HSE06 gave a value for 7, and was 0.54 eV off on average (8% of the insulator's calculated gap), mostly too low. That missed our marks, but beat predicting no change between like cases. Against 36 measured valence offsets at insulators, HSE06 was 0.73 eV off on average (36% of their size), mostly too low. That missed our marks, but beat predicting no change between like cases. HSE06's isotropic hyperfine couplings were a median of 22% from 9 measured ones. That missed our marks, but beat predicting no change between like cases. This stack's HSE06 barrier for holes from 4H-SiC into amorphous SiO₂, at its (0001) face, is 0.30 eV (11%) under the median of 4 laboratories' measurements, which span 1.1 eV. This stack's HSE06 barrier for electrons from the valence edge of 4H-SiC into amorphous SiO₂, at its (0001) face, is 1.05 eV (18%) under one laboratory's measurement. A 4×4 k-mesh moved r²SCAN's formation energies of seven defects by up to 0.03 eV (about 1%) in a stack on Si that is 12 Å wide, and a Si vacancy's by 0.18 eV (about 5%) in one of 11 Å. The search for forms had one round unless the method says two, and it can miss a lower one, above all in a glass. After one round, a harder search put some charge over 0.1 eV lower in r²SCAN in 18 of 70 random defects, by 0.55 eV on average (19% of those formation energies) and up to 1.3. After two, a third round did so in 8 of 50 others, by 0.47 eV on average (23% of those formation energies) and up to 1.0. A state with fewer than two unpaired electrons had our DFT code's light search for lower electronic states, and its standard one lowered none of 180 such states. In 139 defects, VASP's r²SCAN levels on the same structures differed by 0.02 eV on average (0.8% of the first layer's HSE06 gap).", "notes": ["In HSE06 these atoms have left their sites in the clean stack, by up to 2.2 Å: in charge +1 and 0, O222. The energies and levels of such a charge include that rearrangement.", "A cell of twice the area moves HSE06's energy of charge +2 by +0.19 eV, +1 by -0.20 eV and 0 by -0.18 eV, so the values aren't converged to better than that.", "In a cell of twice the area, charge +2 relaxed to other bonds, which is part of its change there.", "At a level outside the gap of 4H-SiC, one of the two charges would in time give its carrier to those bands. It stays at the defect here, since this thin cell's gap is wider or its own atoms hold it."], "conventions": "Edges, levels and orbitals count from each functional's own valence edge of 4H-SiC, where that layer comes nearest to the defect. A formation energy has the Fermi level there, and exchanges atoms with Si and graphite. A solid element has its r²SCAN structure, a dense k-mesh, and no spin unless it's Cr, Mn, Fe, Co or Ni. Atoms keep their numbers in the clean stack. The near atoms' places count from the defect's centre, with z across the layers. Each is at its periodic image nearest that, so a bond may cross the cell's edge. An IAO charge is an atom's charge in our DFT code's intrinsic atomic orbitals. A distortion includes any shift of whole layers against each other, which so small a cell can exaggerate.", "the_site_in_the_clean_stack_in_HSE06": {"atoms": [{"atom": "C6", "bonds_angstrom": ["Si 1.860", "Si 1.882", "Si 1.902", "Si 1.902"], "bond_angles_degrees": [104.7, 107.9, 108.5, 110.7, 112.0, 112.9], "iao_charge": -1.1}]}, "band_edges_eV": {"HSE06": {"4H-SiC": {"valence": 0.0, "conduction": 3.13}, "amorphous SiO₂": {"valence": -2.64, "conduction": 4.83}}, "HISS": {"4H-SiC": {"valence": 0.0, "conduction": 3.67}, "amorphous SiO₂": {"valence": -3.0, "conduction": 5.54}}, "TASK": {"4H-SiC": {"valence": 0.0, "conduction": 2.96}, "amorphous SiO₂": {"valence": -2.44, "conduction": 6.06}}, "r²SCAN": {"4H-SiC": {"valence": 0.0, "conduction": 2.6}, "amorphous SiO₂": {"valence": -2.22, "conduction": 4.14}}, "G₀W₀ from HSE06, in the bulk crystal, on HSE06's scale, with no like correction to the defect's levels": {"known_error": "G₀W₀'s edges aren't shown to be better than the hybrids'. It has no vertex terms or vibrations, its gap of Si is 1.41 eV, or 26% over the 1.12 measured at room temperature, and a start from r²SCAN made seven crystals' gaps 6 to 15% narrower.", "4H-SiC": {"valence": -0.68, "conduction": 3.01}}}, "lowest held charges as the Fermi level rises through the gap of 4H-SiC": {"HSE06": ["+1", "0"], "HISS": ["+1", "0"], "TASK": ["+1", "0"], "r²SCAN": ["+1", "0"]}, "charge_transition_levels": [{"charges": "+2/+1", "eV": {"HSE06": -0.66, "HISS": -0.19, "TASK": -1.49, "r²SCAN": -1.3}, "against 4H-SiC": {"under the valence edge": ["HSE06", "HISS", "TASK", "r²SCAN"]}, "in_HSE06": {"both_charges_can_be_the_lowest": true, "mass_weighted_distortion_angstrom_root_u": 15.2, "note": "The two charges differ in their bonds, so the distortion and any relaxation energy include that rebonding, which may have a barrier.", "from the edges of 4H-SiC, eV": {"over_valence": -0.66, "under_conduction": 3.79}, "from the edges of amorphous SiO₂, eV": {"over_valence": 1.99, "under_conduction": 5.49}, "at the fixed atoms of charge +2": {"vertical_level_eV": 2.18, "relaxation_energy_eV": 2.83}, "eV in a cell of twice the area": -1.05}}, {"charges": "+1/0", "eV": {"HSE06": 0.61, "HISS": 0.8, "TASK": 0.4, "r²SCAN": 0.32}, "against 4H-SiC": {"in the gap": ["HSE06", "HISS", "TASK", "r²SCAN"]}, "in_HSE06": {"both_charges_can_be_the_lowest": true, "mass_weighted_distortion_angstrom_root_u": 1.2, "from the edges of 4H-SiC, eV": {"over_valence": 0.61, "under_conduction": 2.52}, "from the edges of amorphous SiO₂, eV": {"over_valence": 3.25, "under_conduction": 4.22}, "at the fixed atoms of charge +1": {"vertical_level_eV": 1.15, "relaxation_energy_eV": 0.54}, "at the fixed atoms of charge 0": {"vertical_level_eV": 0.14, "relaxation_energy_eV": 0.47}, "eV in a cell of twice the area": 0.63}}], "U = E(q+1) + E(q−1) − 2E(q), in eV, by q": {"+1": {"HSE06": 1.27, "HISS": 0.99, "TASK": 1.89, "r²SCAN": 1.62}}, "charge_states": [{"charge": "+2", "formation_energy_eV": {"HSE06": 3.24, "HISS": 2.79, "r²SCAN": 4.2}, "in_HSE06": {"net_spin_moment_mu_B": 0, "atoms": [{"atom": "Si281", "bonds_angstrom": {"O274": 1.982, "Si22": 2.197, "Si24": 2.213, "Si29": 2.266}, "bond_angles_degrees": [87.5, 99.9, 101.3, 107.1, 118.2, 135.7], "iao_charge": 0.24}], "new_bonds_angstrom": {"Si22–Si281": 2.2, "Si24–Si281": 2.21, "Si29–Si281": 2.27, "Si215–O241": 1.72, "O274–Si281": 1.98}, "largest_move_of_a_host_atom_angstrom": {"within 5 Å": 1.29, "beyond": 0.52}, "localised_orbitals": [{"eV": 1.9, "spin": "both", "filling": 0.0, "share_on_the_near_atoms": 0.76, "largest_shares": {"Si281": 0.34, "Si29": 0.1, "O274": 0.09}}], "included_correction_for_periodic_images_eV": 0.71, "near_atoms_angstrom": {"Si281": [-0.08, 0.24, -0.14], "Si29": [-0.56, -1.79, 0.74], "Si24": [1.9, 0.65, 0.77], "O274": [-0.56, 1.22, -1.79], "Si22": [-1.55, 1.48, 0.92], "Si215": [-0.58, 0.03, -2.93], "C15": [0.87, -2.9, 0.28], "C12": [-2.25, -2.16, 0.06], "C44": [-0.52, -1.61, 2.63], "C1": [3.09, -0.67, 0.23], "C39": [1.63, 0.59, 2.67], "C13": [2.09, 2.4, 0.22], "O222": [1.3, -2.79, -1.09], "C5": [-3.16, 0.85, 0.22], "C9": [-0.99, 3.13, 0.19], "H187": [2.14, 2.43, -0.88], "C37": [-1.41, 1.35, 2.75]}}, "change of HSE06's formation energy in a cell of twice the area, eV": 0.19}, {"charge": "+1", "formation_energy_eV": {"HSE06": 2.59, "HISS": 2.59, "r²SCAN": 2.9}, "in_HSE06": {"net_spin_moment_mu_B": 1, "atoms": [{"atom": "Si281", "bonds_angstrom": {"O222": 1.598, "Si24": 2.211, "Si22": 2.227, "Si29": 2.261}, "bond_angles_degrees": [92.6, 103.3, 105.1, 109.3, 110.3, 131.1], "iao_charge": 0.56}, {"atom": "C15", "bonds_angstrom": {"Si29": 1.882, "Si30": 1.907, "Si28": 1.911, "Si201": 1.919}, "bond_angles_degrees": [97.1, 108.1, 108.5, 110.6, 114.7, 116.3], "iao_charge": -1.05, "iao_charge_in_the_clean_stack": -0.58}, {"atom": "O222", "bonds_angstrom": {"Si281": 1.598, "Si215": 1.677}, "bond_angles_degrees": [122.7], "iao_charge": -0.88, "iao_charge_in_the_clean_stack": -0.68}, {"atom": "Si201", "bonds_angstrom": {"O245": 1.613, "O266": 1.623, "O237": 1.637, "C15": 1.919}, "bond_angles_degrees": [98.4, 104.0, 106.7, 113.5, 114.2, 119.1], "iao_charge": 1.66, "iao_charge_in_the_clean_stack": 1.81}], "new_bonds_angstrom": {"C15–Si201": 1.92, "Si22–Si281": 2.23, "Si24–Si281": 2.21, "Si29–Si281": 2.26, "Si193–O251": 1.94, "Si215–O222": 1.68, "Si215–O241": 1.82, "O222–Si281": 1.6}, "broken_bonds_angstrom": {"C15–O222": 2.96, "Si201–O222": 2.67}, "largest_move_of_a_host_atom_angstrom": {"within 5 Å": 2.26, "beyond": 0.53}, "hirshfeld_spins": {"Si281": 0.25, "Si29": 0.17, "Si24": 0.08, "C13": 0.06}, "hyperfine_couplings_MHz": [{"atom": "Si29", "isotope": "Si-29", "isotropic": -42.5, "principal_values": [-106.7, -10.7, -10.0]}, {"atom": "Si281", "isotope": "Si-29", "isotropic": -6.5, "principal_values": [-103.5, 40.2, 43.9]}, {"atom": "Si24", "isotope": "Si-29", "isotropic": -16.5, "principal_values": [-42.7, -4.0, -2.6]}, {"atom": "C13", "isotope": "C-13", "isotropic": 25.5, "principal_values": [17.8, 18.2, 40.4]}], "localised_orbitals": [{"eV": 0.86, "spin": "down", "filling": 0.0, "share_on_the_near_atoms": 0.79, "largest_shares": {"Si281": 0.24, "Si29": 0.17, "Si24": 0.07, "C12": 0.06}}], "included_correction_for_periodic_images_eV": 0.12, "near_atoms_angstrom": {"Si281": [-0.02, 0.06, -0.02], "O222": [0.18, -0.55, -1.48], "Si24": [1.95, 0.55, 0.87], "Si29": [-0.51, -1.96, 0.87], "Si22": [-1.56, 1.44, 0.79], "Si215": [-0.45, 0.18, -2.86], "O274": [-0.64, 1.7, -2.4], "C12": [-2.19, -2.1, 0.08], "C13": [2.04, 2.29, 0.22], "C15": [0.85, -2.98, 0.06], "C1": [3.13, -0.7, 0.16], "H187": [2.1, 2.27, -0.87], "C44": [-0.51, -1.71, 2.7], "C39": [1.66, 0.54, 2.73], "C9": [-1.03, 3.09, 0.11], "C37": [-1.39, 1.29, 2.67], "C5": [-3.2, 0.84, 0.19], "Si30": [2.53, -2.41, 0.75], "Si201": [0.77, -3.13, -1.85], "O245": [-0.78, -2.99, -2.27], "O237": [1.78, -2.21, -2.76], "Si28": [0.35, -4.67, 0.8], "O266": [1.2, -4.59, -2.43]}}, "change of HSE06's formation energy in a cell of twice the area, eV": -0.2, "higher_forms_without_the_electronic_search": {"r²SCAN": [{"eV_higher": 0.75, "net_spin_moment_mu_B": 1, "new_bonds_angstrom": {"Si22–Si281": 2.25, "Si24–Si281": 2.18, "Si29–Si281": 2.2, "Si215–Si281": 2.22}}, {"eV_higher": 1.36, "net_spin_moment_mu_B": 1, "new_bonds_angstrom": {"Si22–Si281": 2.22, "Si24–Si281": 2.19, "Si29–Si281": 2.19, "Si215–O241": 1.83}}, {"eV_higher": 3.02, "net_spin_moment_mu_B": 1, "new_bonds_angstrom": {"Si22–Si281": 2.23, "Si24–Si281": 2.15, "Si29–Si281": 2.21, "Si200–Si215": 2.36, "O251–Si281": 1.6}, "broken_bonds_angstrom": {"Si200–O251": 2.61}}]}}, {"charge": "0", "formation_energy_eV": {"HSE06": 3.2, "HISS": 3.39, "r²SCAN": 3.22}, "in_HSE06": {"net_spin_moment_mu_B": 0, "atoms": [{"atom": "Si281", "bonds_angstrom": {"O222": 1.632, "Si29": 2.157, "Si24": 2.17, "Si22": 2.217}, "bond_angles_degrees": [94.4, 104.8, 107.0, 108.1, 111.0, 129.0], "iao_charge": 0.41}, {"atom": "C15", "bonds_angstrom": {"Si28": 1.882, "Si30": 1.904, "Si201": 1.907, "Si29": 1.922}, "bond_angles_degrees": [98.9, 107.6, 108.8, 111.4, 114.2, 114.9], "iao_charge": -1.06, "iao_charge_in_the_clean_stack": -0.58}, {"atom": "O222", "bonds_angstrom": {"Si281": 1.632, "Si215": 1.65}, "bond_angles_degrees": [122.3], "iao_charge": -0.91, "iao_charge_in_the_clean_stack": -0.68}, {"atom": "Si201", "bonds_angstrom": {"O245": 1.617, "O266": 1.634, "O237": 1.648, "C15": 1.907}, "bond_angles_degrees": [96.8, 102.7, 107.8, 113.7, 113.8, 120.5], "iao_charge": 1.64, "iao_charge_in_the_clean_stack": 1.81}], "new_bonds_angstrom": {"C15–Si201": 1.91, "Si22–Si281": 2.22, "Si24–Si281": 2.17, "Si29–Si281": 2.16, "Si193–O251": 1.89, "Si215–O222": 1.65, "Si215–O241": 1.83, "O222–Si281": 1.63}, "broken_bonds_angstrom": {"C15–O222": 2.94, "Si201–O222": 2.6}, "largest_move_of_a_host_atom_angstrom": {"within 5 Å": 2.23, "beyond": 0.52}, "localised_orbitals": [{"eV": 0.27, "spin": "both", "filling": 1.0, "share_on_the_near_atoms": 0.63, "largest_shares": {"Si281": 0.16, "Si22": 0.08, "Si24": 0.06, "C1": 0.05}}, {"eV": 0.43, "spin": "both", "filling": 1.0, "share_on_the_near_atoms": 0.76, "largest_shares": {"Si281": 0.22, "Si29": 0.14, "Si24": 0.07, "C12": 0.06}}], "included_correction_for_periodic_images_eV": 0.0, "near_atoms_angstrom": {"Si281": [0.0, 0.0, 0.0], "O222": [0.18, -0.59, -1.51], "Si29": [-0.53, -1.9, 0.86], "Si24": [1.91, 0.6, 0.83], "Si22": [-1.52, 1.42, 0.77], "Si215": [-0.46, 0.16, -2.83], "O274": [-0.66, 1.69, -2.41], "C12": [-2.23, -2.14, 0.09], "C15": [0.83, -2.99, 0.06], "C13": [2.09, 2.35, 0.23], "C1": [3.12, -0.68, 0.17], "C39": [1.66, 0.55, 2.72], "C9": [-1.02, 3.09, 0.12], "H187": [2.13, 2.33, -0.87], "C37": [-1.39, 1.29, 2.67], "C44": [-0.52, -1.73, 2.73], "C5": [-3.18, 0.84, 0.19], "Si30": [2.51, -2.39, 0.73], "Si201": [0.75, -3.11, -1.84], "O245": [-0.8, -3.01, -2.28], "O237": [1.77, -2.22, -2.78], "Si28": [0.35, -4.65, 0.8], "O266": [1.19, -4.57, -2.42]}}, "change of HSE06's formation energy in a cell of twice the area, eV": -0.18, "higher_forms_without_the_electronic_search": {"r²SCAN": [{"eV_higher": 0.51, "net_spin_moment_mu_B": 0, "new_bonds_angstrom": {"Si22–Si281": 2.19, "Si24–Si281": 2.17, "Si29–Si281": 2.17, "Si215–Si281": 2.2}}, {"eV_higher": 3.08, "net_spin_moment_mu_B": 0, "new_bonds_angstrom": {"Si22–Si281": 2.19, "Si24–Si281": 2.15, "Si29–Si281": 2.16, "Si200–Si215": 2.35, "O251–Si281": 1.62}, "broken_bonds_angstrom": {"Si200–O251": 2.63}}]}}], "to_add_to_HSE06's_formation_energies_eV": {"with Si from 4H-SiC that is in equilibrium with the element C": 0.55, "with C from 4H-SiC that is in equilibrium with the element Si": -0.55}, "charges_tried_and_not_held": {"r²SCAN": {"+4": "a hole lay in the stack's own filled states, wholly or in part", "+3": "a hole lay in the stack's own filled states, wholly or in part"}}, "agreement_of_the_functionals": {"formation_energies_of_one_sign": "3 of 3"}, "run_times": ["r²SCAN relaxation in our DFT code, 31 runs (280 atoms): 40 to 1,204 s each on 16 vCPUs (AMD EPYC, AMD EPYC 9755, Intel Xeon, Intel Xeon 6975P-C, Intel Xeon Platinum 8488C).", "search of the defect's forms with the learned potential PET-MAD, 2 runs (280 atoms): 319 to 454 s each on 16 vCPUs (AMD EPYC, Intel Xeon).", "r²SCAN single point with a search for lower states in our DFT code, 7 runs (280 atoms): 90 to 1,032 s each on 16 vCPUs (AMD EPYC, Intel Xeon, Intel Xeon 6975P-C).", "r²SCAN rough single points on the proposed forms in our DFT code, 4 runs (280 atoms): 59 to 220 s each on 16 vCPUs (AMD EPYC, Intel Xeon).", "relaxations with a learned potential, and not DFT, 6 runs (280 atoms): 6 to 13 s each on one shared H100.", "HSE06 relaxation in our DFT code, 4 runs (280 atoms): 247 to 789 s each on 16 vCPUs (AMD EPYC).", "HSE06 single point with a search for lower states in our DFT code (280 atoms): 31 s on one H200.", "HSE06 single point with a search for lower states in our DFT code, 6 runs (280 atoms): 427 to 2,042 s each on 32 vCPUs (AMD EPYC, Intel Xeon).", "HISS single point with a search for lower states in our DFT code, 3 runs (280 atoms): 578 to 703 s each on 32 vCPUs (AMD EPYC).", "HISS single point with a search for lower states in our DFT code (280 atoms): 70 s on one H200.", "TASK single point with a search for lower states in our DFT code, 4 runs (280 atoms): 89 to 195 s each on 16 vCPUs (AMD EPYC, Intel Xeon 6975P-C).", "HSE06 relaxation in our DFT code (560 atoms): 70 s on one H200.", "HSE06 relaxation in our DFT code, 3 runs (560 atoms): 40 to 72 s each on one H100."]}